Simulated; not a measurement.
{"formula": "C16H22Fe3N2O20P4", "space_group": "P-1", "property": "orbital make-up of the electronic states", "method": {"name": "r²SCAN+rVV10, with Löwdin's projections of the states", "program": "our DFT code", "known_error": "In our tests on 61 crystals, our DFT code and VASP agreed within 0.05 eV on a centre and 1 point on a share nine times in ten, but another choice of orbitals often changes a share by 10 to 60% of itself, and typically moves a centre by 0.1 eV, or by 0.3 for an early metal's d and 0.7 for a metal's p."}, "notes": ["Our DFT code projects the states on free atoms' orbitals, made orthogonal by Löwdin's method, and our own script averages over energy, so counts and shares are approximate.", "A shell's centre is the mean energy of the middle 80% of its filled states, over all its element's atoms, and its marks are the means around their 10% and 90% points. Its count includes its share of the bonds, so a formally empty shell has one too.", "Energies are from the Fermi level, and states are counted down to −12 eV. A shell may have gaps between its marks, so its centre is a mean and needn't be a level. Weight in a distant band can pull a mark far out, and the centre too.", "Densities of states are of both spins, and are converged to about 5%, except beside narrow peaks and in dips. Those at the Fermi level are averaged over about 0.1 eV, so beside a steep edge they take in its tail.", "The rest of the states lies in shells that aren't named, such as most elements' outer s, or in no orbital, as between the atoms. Most metals' empty p shells aren't projected on, so their neighbours' counts and shares take in part of that weight.", "The remaining notes are on the crystal's structure and ground state.", "Without a U, r²SCAN+rVV10 can turn an insulating salt or complex with moments into a metal.", "r²SCAN+rVV10 can give a metal moments that are too large, or that the real one lacks, and can choose the wrong order."], "caution": "The crystal's structure or ground state is in some doubt; see the notes after the results.", "structure": {"cell": {"a": 8.831, "b": 8.831, "c": 9.977, "alpha": 102.29, "beta": 109.21, "gamma": 108.56}, "sites": [["N", "2i", 0.4518, 0.6782, 0.9998], ["H", "2i", 0.0101, 0.6579, 0.0719], ["H", "2i", 0.0444, 0.5265, 0.6305], ["H", "2i", 0.1006, 0.8555, 0.5138], ["H", "2i", 0.0878, 0.7879, 0.8632], ["H", "2i", 0.1161, 0.3011, 0.2271], ["H", "2i", 0.1257, 0.5942, 0.2148], ["H", "2i", 0.3035, 0.5114, 0.0728], ["H", "2i", 0.3332, 0.7496, 0.6743], ["H", "2i", 0.4031, 0.1574, 0.0775], ["H", "2i", 0.439, 0.2787, 0.8981], ["H", "2i", 0.485, 0.8762, 0.3905], ["Fe", "1a", 0, 0, 0], ["Fe", "2i", 0.2616, 0.2513, 0.5362], ["C", "2i", 0.0212, 0.6381, 0.1784], ["C", "2i", 0.0845, 0.8111, 0.3029], ["C", "2i", 0.1493, 0.4962, 0.8449], ["C", "2i", 0.162, 0.5681, 0.7343], ["C", "2i", 0.2994, 0.556, 0.979], ["C", "2i", 0.3217, 0.6934, 0.7592], ["C", "2i", 0.4272, 0.4874, 0.4253], ["C", "2i", 0.4676, 0.7475, 0.8948], ["P", "2i", 0.0834, 0.101, 0.7349], ["P", "2i", 0.2833, 0.9654, 0.3014], ["O", "2i", 0.0036, 0.0809, 0.3802], ["O", "2i", 0.0197, 0.2406, 0.1231], ["O", "2i", 0.1319, 0.7869, 0.4451], ["O", "2i", 0.1451, 0.112, 0.8989], ["O", "2i", 0.2298, 0.0152, 0.1645], ["O", "2i", 0.2421, 0.216, 0.716], ["O", "2i", 0.2699, 0.3974, 0.4029], ["O", "2i", 0.3795, 0.1131, 0.4541], ["O", "2i", 0.4047, 0.8713, 0.2896], ["O", "2i", 0.4711, 0.5547, 0.3385]], "relaxed_in": "r²SCAN+rVV10", "starting_structure": "a measured one from the Crystallography Open Database"}, "values": {"filled_shells": {"N 2p": {"electrons_per_atom": 2.6, "centre_eV": -8.55, "lower_mark_eV": -11.5, "upper_mark_eV": -5.3}, "H 1s": {"electrons_per_atom": 0.5, "centre_eV": -8.72, "lower_mark_eV": -11.3, "upper_mark_eV": -6.1}, "Fe 3d": {"electrons_per_atom": 6.2, "centre_eV": -3.55, "lower_mark_eV": -6.9, "upper_mark_eV": -0.7}, "C 2p": {"electrons_per_atom": 2.4, "centre_eV": -7.58, "lower_mark_eV": -10.5, "upper_mark_eV": -4.3}, "P 3p": {"electrons_per_atom": 1.2, "centre_eV": -8.26, "lower_mark_eV": -10.6, "upper_mark_eV": -5.0}, "O 2p": {"electrons_per_atom": 4.8, "centre_eV": -6.42, "lower_mark_eV": -10.1, "upper_mark_eV": -3.9}}, "states_at_the_fermi_level_per_eV_per_atom": 0.15, "mean_states_per_eV_per_atom_in_ranges_from_the_fermi_level": {"−1.5 to 0 eV": 0.031, "−0.3 to 0 eV": 0.054, "0 to 0.3 eV": 0.16, "0 to 1.5 eV": 0.17}, "shares_at_the_fermi_level_percent": {"Fe 3d": 45, "C 2p": 37, "N 2p": 11, "O 2p": 3, "the rest": 3}, "states_at_the_fermi_level_per_eV_per_atom_of_its_element": {"N 2p": 0.57, "H 1s": 0.002, "Fe 3d": 1.51, "C 2p": 0.24, "P 3p": 0.008, "O 2p": 0.013}}, "ground_state": {"method": "r²SCAN+rVV10", "program": "our DFT code", "energy_above_hull_meV_per_atom": 190, "magnetic_order": "ferrimagnetic", "kind_of_order_is_decided_in_this_method": false}, "notes_on_the_results": {"notes": ["What a shell has below the lowest energy that is counted, as in the 2s bands of N, O and F, is left out, so its count can be short. That limit may run through a band here, so the marks and centres of N 2p, H 1s, C 2p, P 3p and O 2p may depend on it.", "Within 1.5 eV of the Fermi level the density of states, per eV and atom and averaged over about 0.1 eV, is highest (0.48) at +1.20 eV. It stays above half of that from +1.07 to +1.33 eV. Unaveraged, it is under 0.002, as in a gap or a very light band, from about −1.93 to −0.62 eV.", "The remaining notes are on the crystal's structure and ground state.", "The magnetic order is undecided, since the lowest states are too close to rank with confidence.", "The ground state's Fermi level lies less than 0.1 eV above a gap of about 0.4 eV, with 1 electron between them for every 67 atoms."]}, "run_times": {"this_property": ["Our DFT code, r²SCAN+rVV10 single point with density of states (67 atoms, 100 k-points, 648-point k-mesh for the density of states, spin-polarised): 19 min on 16 vCPUs (AMD EPYC)."]}}